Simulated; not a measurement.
{"step": "cyclo[CCCH2CH2CCHCH2CH2]* + O* → cyclo[CCCH2CH2CHCCH2CH]* + OH*", "face": "Ir(211)", "about": "Part of a network of reactions for the thermal atomic layer deposition of Ir on itself. The slab was cut from the crystal at rev-vdW-DF2's lattice (a = 3.859 Å), and is 8.5 Å thick, with its lowest 50% of atoms held. It has (111) terraces three atoms wide, between (100) steps. In rev-vdW-DF2's tests of this slab with Cl, CO and an adatom, a finer k-mesh than the energies' moved an energy of adsorption by up to 0.008 eV (0.4%), a wider cell (where the site was the same) by 0.009 eV (0.5%), and more held layers by 0.02 eV (1.2%), where the percentages are of those energies' mean size.", "method": "Plane-wave PAW DFT in our DFT code. rev-vdW-DF2 made the structures and vibrations, from starts that learned potentials proposed, and r²SCAN+rVV10, optB88-vdW and RPBE are single points on those structures. optB88-vdW is close kin to rev-vdW-DF2, so their agreement shows little, and RPBE has no dispersion, so it binds large fragments too weakly. A star marks what is adsorbed. Each fragment is alone in its cell on a clean face, where a film that grows is crowded and rough. Energies are electronic, with no zero-point energy unless they say so. The slab is Ir72, with its lowest 36 atoms held, in a cell of 1.09 nm² by 25 Å, with a dipole correction. Its k-mesh is 2×2 shifted for structures and 3×3 shifted for energies, which are extrapolated from a Gaussian smearing of 0.2 eV. Each energy had a search for lower electronic states. rev-vdW-DF2's also tested for a magnet, and the other methods have spin only where it found one. Wavenumbers are with the slab held still, so by the reduced mass the stretch of a bond to one of its atoms is too low, by up to about half where that atom is much the lighter. Reactants and products are each at their lowest found, and apart, from runs that aren't among those timed here. Atoms count as bonded within 1.22 times the sum of their covalent radii plus 0.1 Å, and hollows of different stacking aren't told apart.", "search": "The learned potential PET-MAD began 18 scans and 40 guesses with the bonds half made, and refined the lowest, which it also tried at 24 other places. Another learned potential climbed from 32 copies of the lowest tops. DFT tried 3 of the lowest paths, and a lower one may exist. Moves between sites and conformers are taken to be faster than the step. One calculator jumped between all these structures, which is the likely cause of any warning on its trajectory's energy.", "known_errors": ["Against 15 barriers of small molecules on Ru, Rh, Ir and NiAl, derived from measurements (three are those of functionals that match molecular beams, one of them RPBE), the mean absolute error was 0.41 eV (46% of the mean size) in rev-vdW-DF2, 0.50 (55%) in r²SCAN+rVV10, 0.35 (39%) in optB88-vdW and 0.16 (18%) in RPBE. On average rev-vdW-DF2 put the 7 from the gas 0.56 eV (77%) too low, the 5 splittings on the surface 0.29 eV (31%) too low and the 3 recombinations 0.28 eV (22%) too high. In rev-vdW-DF2, 29 differences between them of over 0.2 eV (0.87 on average) were 58% off, and 86% had the right sign. So rev-vdW-DF2 missed our pass mark (0.2 eV and 25%, with differences under 50% off and 85% right in sign). RPBE met it. Trends between faces are barely tested. No measured case had a halogen, a precursor or a large ligand, or was on Mo or a silicide.", "A random 162 steps were searched again on PET-MAD alone, about three times as hard and from another seed. In rev-vdW-DF2 its top was over 0.1 eV lower (about 14% of a typical barrier) in 24, and that much higher in 11. Only 10 of the lower ones were converged saddles that lead to the products, and those were at most 0.5 eV lower.", "As a test of the program alone, VASP made r²SCAN+rVV10 single points on the same structures for 1099 steps of smaller fragments without spin. Its barriers differed from our DFT code's by a mean 0.004 eV (0.6% of their mean size), and by at most 0.03."], "outcome": "The top is a saddle that was converged on DFT's forces, with a negative curvature along its mode. DFT relaxations from its two sides gave the structures before and after it. Those could stop at 0.05 eV/Å, so either may be a shelf and no true minimum.", "top_above_the_reactants_eV": {"rev-vdW-DF2": 2.23, "r²SCAN+rVV10": 2.24, "optB88-vdW": 2.29, "RPBE": 2.57, "range": "0.34 eV, 15% of their mean size (0.06 eV without RPBE)"}, "reaction_energy_eV": {"rev-vdW-DF2": 0.02, "r²SCAN+rVV10": -0.02, "optB88-vdW": 0.08, "RPBE": 0.12, "range": "0.14 eV, of values near zero (0.10 eV without RPBE)", "signs": "too near zero to tell"}, "rates": {"about": "By transition-state theory, at kT/h over the highest in free energy of the top and the two sides, with no tunnelling, diffusion or count of equivalent paths. Where two fragments meet, a constant is per site, and is to be multiplied by both coverages. The adsorbate's atoms vibrate harmonically on a rigid slab, with imaginary modes and those under 50 cm⁻¹ raised to that, which understates the entropy of what is loosely bound.", "°C": [200, 300, 400], "forward": {"rev-vdW-DF2_zero_point_change_to_the_top_eV": -0.16, "rev-vdW-DF2_prefactor_over_the_top_at_300_°C_per_s": "7.1e+12", "log10_rate_constant_per_s": {"rev-vdW-DF2": [-9.2, -5.3, -2.5], "r²SCAN+rVV10": [-9.3, -5.4, -2.6], "optB88-vdW": [-9.8, -5.8, -3.0], "RPBE": [-12.9, -8.3, -5.1], "range": [3.7, 3.0, 2.6], "range_without_RPBE": [0.6, 0.5, 0.5]}}, "backward": {"rev-vdW-DF2_zero_point_change_to_the_top_eV": -0.14, "rev-vdW-DF2_prefactor_over_the_top_at_300_°C_per_s": "6.3e+12", "log10_rate_constant_per_s": {"rev-vdW-DF2": [-9.3, -5.4, -2.6], "r²SCAN+rVV10": [-9.7, -5.8, -3.0], "optB88-vdW": [-9.3, -5.4, -2.7], "RPBE": [-11.9, -7.5, -4.5], "range": [2.6, 2.1, 1.9], "range_without_RPBE": [0.4, 0.4, 0.4]}}}, "in_rev-vdW-DF2": {"apart": {"cyclo[CCCH2CH2CCHCH2CH2]*": "C to 2 Ir (×3); C to 1 Ir", "O*": "O to 2 Ir", "cyclo[CCCH2CH2CHCCH2CH]*": "C to 2 Ir (×3); C to 1 Ir (×2)", "OH*": "O to 2 Ir"}, "along_the_path": {"before": {"eV_against_the_top_on_the_structures_mesh": -2.13, "parting_C15–H16_Å": 1.1, "forming_H16–O18_Å": 3.38, "bonded": "C to 2 Ir (×3); C to 1 Ir; O to 2 Ir"}, "top": {"eV_against_the_top_on_the_structures_mesh": 0.0, "parting_C15–H16_Å": 1.63, "forming_H16–O18_Å": 1.08, "bonded": "C to 2 Ir (×3); C to 1 Ir; O to 2 Ir"}, "after": {"eV_against_the_top_on_the_structures_mesh": -0.03, "parting_C15–H16_Å": 2.17, "forming_H16–O18_Å": 0.99, "bonded": "C to 2 Ir (×3); C to 1 Ir; O to 2 Ir"}}, "at_the_top": {"bonds_to_the_slab_Å": {"C1–Ir(s)": [2.11, 2.23], "C2–Ir(s)": [2.0, 2.2], "C9–Ir(s)": [2.19], "C11–Ir(s)": [2.01, 2.26], "O18–Ir(s)": [2.11, 2.14]}, "own_bonds_Å": {"C1–C2": 1.44, "C2–C3": 1.52, "C3–C6": 1.56, "C6–C9": 1.53, "C9–C11": 1.44, "C11–C12": 1.54, "C1–C15": 1.44, "C12–C15": 1.52}, "bader_charge_e": -0.99, "bader_charges_e": {"C1": -0.19, "C2": -0.22, "C3": 0.04, "C6": 0.05, "C9": -0.09, "C11": -0.23, "C12": 0.05, "C15": -0.12, "O18": -0.93}, "work_function_eV": {"clean": 5.53, "with_it": 4.53}, "d_band_centre_of_the_bonded_atoms_when_clean_eV": -2.02, "largest_move_of_a_slab_atom_Å": 0.2, "wavenumbers_cm-1": "441i 116 159 183 205 214 246 257 274 329 363 378 461 467 489 537 573 590 672 703 793 799 833 843 886 901 941 964 1018 1027 1039 1094 1135 1152 1183 1194 1213 1241 1258 1294 1306 1335 1394 1416 1434 1810 2907 2916 2939 2941 2951 2989 2995 3042", "structure_Å": "C1 0.00 0.00 0.87; C2 0.19 -1.38 1.24; C3 0.02 -1.80 2.69; H4 0.10 -2.90 2.74; H5 0.84 -1.40 3.30; C6 -1.37 -1.38 3.28; H7 -1.74 -2.20 3.91; H8 -1.25 -0.51 3.93; C9 -2.43 -1.07 2.22; H10 -3.33 -1.69 2.28; C11 -2.60 0.24 1.63; C12 -1.67 1.40 2.05; H13 -1.90 2.28 1.43; H14 -1.90 1.68 3.10; C15 -0.23 0.95 1.92; H16 0.64 2.29 1.60; H17 0.29 0.73 2.86; O18 0.87 3.28 1.26; Ir(s) -0.17 0.56 -1.16; Ir(s) -1.73 -1.23 0.16; Ir(s) 0.46 -2.94 0.02; Ir(s) -3.83 0.51 0.07; Ir(s) 0.08 3.23 -0.69; Ir(s) 2.52 3.92 0.05"}}, "run_times": ["a search for a fragment's poses with the learned potential PET-MAD (89 atoms): 551 s on 16 vCPUs (Intel Xeon).", "a search for a step's saddles with the learned potential PET-MAD (90 atoms): 1,491 s on 16 vCPUs (Intel Xeon).", "rev-vdW-DF2 search for a saddle and its ends in our DFT code, with the learned potential PET-MAD choosing the steps (90 atoms): 1,323 s on 16 vCPUs (Intel Xeon).", "rev-vdW-DF2 relaxation of a slab in our DFT code (72 atoms): 37 s on 16 vCPUs (AMD EPYC).", "rev-vdW-DF2 single point on a slab in our DFT code, with a search for lower electronic states, 3 runs (72 to 90 atoms): 23 to 371 s each on 16 vCPUs (AMD EPYC).", "r²SCAN+rVV10 single point on a slab in our DFT code, with a search for lower electronic states, 2 runs (72 to 90 atoms): 120 to 194 s each on 16 vCPUs (AMD EPYC).", "optB88-vdW single point on a slab in our DFT code, with a search for lower electronic states, 2 runs (72 to 90 atoms): 48 to 258 s each on 16 vCPUs (AMD EPYC, Intel Xeon).", "RPBE single point on a slab in our DFT code, with a search for lower electronic states, 2 runs (72 to 90 atoms): 37 to 142 s each on 16 vCPUs (AMD EPYC, Intel Xeon).", "searches for saddles and their ends with a learned potential, and not DFT (90 atoms): 17 s on one shared H100.", "rev-vdW-DF2 force constants of an adsorbate by finite differences in our DFT code, 3 runs (90 atoms): 653 to 1,473 s each on 16 vCPUs (AMD EPYC, Intel Xeon)."]}